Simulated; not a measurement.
{"formula": "Sc4FeRh3", "space_group": "I4/mmm", "property": "plasma frequency and Fermi velocity", "method": {"name": "r²SCAN", "program": "The DFT code and BoltzTraP2 26.3.1", "known_error": "In our tests on 28 metals, its plasma frequencies missed the measured ones by 13% in the median and were mostly too high, most of all in the magnets Fe and FeSn, at 1.7 and 2.6 times the measured."}, "notes": ["BoltzTraP2 interpolated the bands from 2445 irreducible k-points. The sums over the Fermi surface are at 300 K, without spin–orbit coupling. The plasma frequency is Drude's, unscreened. All electrons are taken to have one mean free path λ, which isn't calculated. Correlations that make electrons heavier are left out.", "These are the figures of the magnetic order that is given, and can change much with that order.", "The remaining notes are on the crystal's structure and ground state.", "r²SCAN puts the magnetic metals Cr, Fe and Co too low in energy beside many of their compounds, so one that has been made can seem unstable, most of all where that element is among its competing phases.", "r²SCAN can give a metal moments that are too large, or that the real one lacks, and can choose the wrong order."], "caution": "The crystal's structure or ground state is in some doubt; see the notes after the results.", "values": {"plasma_frequency_eV": 3.3, "rms_fermi_velocity_1e5_m_per_s": 4.84, "resistivity_times_mean_free_path_1e-16_ohm_m2": 23.6, "lowest_plasma_frequency_eV": 3.21, "highest_plasma_frequency_eV": 3.47, "resistivity_times_mean_free_path_along_best_axis_1e-16_ohm_m2": 22.5, "resistivity_times_mean_free_path_along_worst_axis_1e-16_ohm_m2": 24.2}, "structure": {"cell": {"a": 4.561, "c": 12.748}, "sites": [["Sc", "8g", 0, 0.5, 0.1243], ["Fe", "2a", 0, 0, 0], ["Rh", "2b", 0, 0, 0.5], ["Rh", "4e", 0, 0, 0.248]], "relaxed_in": "r²SCAN", "starting_structure": "a calculated one from the Alexandria database"}, "ground_state": {"method": "r²SCAN", "program": "dft", "energy_above_hull_meV_per_atom": 70, "magnetic_order": "antiferromagnetic", "kind_of_order_is_decided_in_this_method": false}, "notes_on_the_results": {"notes": ["The plasma frequency is 3.21 eV in the ab plane and 3.47 along c, with a root mean square of 3.30. On their own k-mesh, these sums have 0.30 states per eV and atom at the Fermi level.", "The resistivity times λ is 24.2 × 10⁻¹⁶ Ω m² in the ab plane and 22.5 along c, with a harmonic mean of 23.6.", "The remaining notes are on the crystal's structure and ground state.", "The magnetic order is undecided, since the lowest states are too close to rank with confidence.", "The pattern of the opposed spins is in doubt, since the order that was lowest in rougher runs seems to lack a change of structure by which the ground state gained.", "In its magnetic order, a distortion strains the crystal by up to 1.5%, which is averaged out in the structure that is given."]}, "run_times": {"this_property": ["r²SCAN single point with band energies, 2 runs (16 atoms, 320 k-points, spin-polarised): 1.9 min (bands at 60 k-points) and 3.5 min (bands at 156 k-points) on 4 vCPUs (Intel Xeon).", "r²SCAN single point with band energies, 15 runs (16 atoms, 320 k-points, spin-polarised): from 67 s (bands at 350 k-points) to 4.0 min (bands at 349 k-points) on 16 vCPUs (Intel Xeon), summing to 28 min.", "BoltzTraP2, band interpolation and Boltzmann transport, 5 runs (16 atoms): from 9 s (18 bands, 60 irreducible k-points) to 76 s (20 bands, 2,445 irreducible k-points) on 4 vCPUs (AMD EPYC), summing to 2.2 min.", "Together these used 7.9 vCPU-hours."]}}